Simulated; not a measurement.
{"formula": "Fe2CoNi5", "space_group": "Pbam", "property": "Bader charges", "method": {"name": "r²SCAN, with Bader's analysis of the density", "program": "our DFT code", "known_error": "In our tests on over 100 crystals, our DFT code's and VASP's mean charges of an element differed by 0.01 e in the median, and by about 0.3 e at most, in perchlorates, where our DFT code's match a calculation with all the electrons."}, "notes": ["A Bader charge is not an oxidation state: in a salt it's usually smaller, and in an alloy it also counts how the atoms share the space.", "Our own script averages the atoms' charges, and gives any maximum of the density on a bond between two like atoms of a non-metal or metalloid to those atoms.", "Electrons between the atoms, as in an electride, count as an atom's unless the density has a maximum there.", "The remaining notes are on the crystal's structure and ground state.", "r²SCAN puts the magnetic metals Cr, Fe and Co too low in energy beside many of their compounds, so one that has been made can seem unstable, most of all where that element is among its competing phases.", "r²SCAN can give a metal moments that are too large, or that the real one lacks, and can choose the wrong order."], "values": {"mean_charges_e": {"Fe": 0.48, "Co": 0.01, "Ni": -0.19}, "mean_basin_volumes_Å3": {"Fe": 10.2, "Co": 10.9, "Ni": 11.1}}, "structure": {"cell": {"a": 4.98, "b": 9.967, "c": 3.501}, "sites": [["Fe", "4g", 0.2428, 0.1232, 0], ["Co", "2b", 0, 0, 0.5], ["Ni", "2d", 0, 0.5, 0.5], ["Ni", "4g", 0.2427, 0.3736, 0], ["Ni", "4h", 0.0081, 0.7497, 0.5]], "relaxed_in": "r²SCAN", "starting_structure": "a calculated one from the Alexandria database"}, "ground_state": {"method": "r²SCAN", "program": "our DFT code", "energy_above_hull_meV_per_atom": 10, "magnetic_order": "ferromagnetic"}, "run_times": {"this_property": ["Our DFT code, r²SCAN single point with Bader charges (16 atoms, 512 k-points, spin-polarised): 78 s on 16 vCPUs (AMD EPYC)."]}}